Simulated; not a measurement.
{"formula": "KRuIrO6", "space_group": "P312", "property": "orbital make-up of the electronic states", "method": {"name": "r²SCAN, with Löwdin's projections of the states", "program": "our DFT code", "known_error": "In our tests on 61 crystals, our DFT code and VASP agreed within 0.05 eV on a centre and 1 point on a share nine times in ten, but another choice of orbitals often changes a share by 10 to 60% of itself, and typically moves a centre by 0.1 eV, or by 0.3 for an early metal's d and 0.7 for a metal's p."}, "notes": ["Our DFT code projects the states on free atoms' orbitals, made orthogonal by Löwdin's method, and our own script averages over energy, so counts and shares are approximate.", "A shell's centre is the mean energy of the middle 80% of its filled states, over all its element's atoms, and its marks are the means around their 10% and 90% points. Its count includes its share of the bonds, so a formally empty shell has one too.", "What a shell has below the lowest energy that is counted, as in the 2s bands of N, O and F, is left out, so its count can be short.", "Energies are from the valence-band top, and states are counted down to −12 eV, or −17 for K 3p. A shell may have gaps between its marks, so its centre is a mean and needn't be a level. Weight in a distant band can pull a mark far out, and the centre too.", "The shares of the highest filled and the lowest empty state are means over any states that are degenerate with them. Those within 0.3 eV can differ, since a flatter band nearby can outweigh that state.", "The rest of the states lies in shells that aren't named, such as most elements' outer s, or in no orbital, as between the atoms. Most metals' empty p shells aren't projected on, so their neighbours' counts and shares take in part of that weight.", "These states are calculated without spin–orbit coupling, which would split Ir 5d, and could mix or swap the make-up of the band edges.", "The remaining notes are on the crystal's structure and ground state.", "The ground state's two gaps alone don't show whether spin–orbit coupling has inverted the bands.", "With spin–orbit coupling a gap in r²SCAN is usually too narrow, unless the bands are inverted, so it needn't be nearer the real one than the gap without.", "The magnetic orders were compared without spin–orbit coupling, which is strong on Ru and Ir, and can change which is lowest.", "r²SCAN can choose the wrong magnetic order, or give one to a crystal that really has none."], "caution": "The crystal's structure or ground state is in some doubt; see the notes after the results.", "values": {"filled_shells": {"K 3p": {"electrons_per_atom": 6.0, "centre_eV": -11.96, "lower_mark_eV": -12.0, "upper_mark_eV": -11.9}, "Ru 4d": {"electrons_per_atom": 5.6, "centre_eV": -4.51, "lower_mark_eV": -7.3, "upper_mark_eV": -0.7}, "Ir 5d": {"electrons_per_atom": 6.1, "centre_eV": -5.12, "lower_mark_eV": -7.4, "upper_mark_eV": -0.8}, "O 2p": {"electrons_per_atom": 4.8, "centre_eV": -3.83, "lower_mark_eV": -7.0, "upper_mark_eV": -1.4}}, "shares_within_0.3_eV_of_the_valence_band_top_percent": {"O 2p": 58, "Ir 5d": 20, "Ru 4d": 20, "the rest": 2}, "shares_within_0.3_eV_of_the_conduction_band_bottom_percent": {"O 2p": 47, "Ir 5d": 44, "Ru 4d": 6, "the rest": 3}, "shares_of_the_highest_filled_state_percent": {"O 2p": 59, "Ru 4d": 38, "Ir 5d": 1, "the rest": 2}, "shares_of_the_lowest_empty_state_percent": {"Ir 5d": 48, "O 2p": 47, "Ru 4d": 3, "the rest": 2}}, "structure": {"cell": {"a": 5.227, "c": 5.788}, "sites": [["K", "1a", 0, 0, 0], ["Ru", "1d", "1/3", "2/3", 0.5], ["Ir", "1f", "2/3", "1/3", 0.5], ["O", "6l", -0.0011, 0.3829, 0.6785]], "relaxed_in": "r²SCAN", "starting_structure": "a calculated one from the Alexandria database"}, "ground_state": {"method": "r²SCAN", "program": "our DFT code", "energy_above_hull_meV_per_atom": 33, "magnetic_order": "ferrimagnetic"}, "notes_on_the_results": {"notes": ["The highest energy at which K 3p holds most of the states is −11.90 eV, and the next band begins 4.20 eV above that.", "The remaining notes are on the crystal's structure and ground state.", "Without a U, the gap in r²SCAN of a compound with moments on an open d shell can be several times too narrow."]}, "run_times": {"this_property": ["Our DFT code, r²SCAN single point with density of states (9 atoms, 245 k-points, 1,440-point k-mesh for the density of states, spin-polarised): 35 s on 16 vCPUs (Intel Xeon)."]}}